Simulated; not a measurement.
{"formula": "Sc2CoAs2", "space_group": "P6_3/mmc", "property": "electric field gradients and quadrupole couplings", "method": {"name": "r²SCAN", "program": "dft", "known_error": "In our tests on 74 crystals, none a known magnet or with a U, 83 quadrupole couplings lay typically 10% from the measured ones, but small ones can be far off, and in four salts with nearly degenerate d orbitals Fe's Mössbauer splittings were mostly 1.6 to 3 times too large."}, "notes": ["The gradients are for atoms at rest. Vzz is the tensor's principal value of largest size. A coupling is the size of eQVzz/h, for the isotope's tabulated quadrupole moment Q (Stone, IAEA, INDC(NDS)-0833, 2021). A site's number counts its element's sites in the structure's order.", "The gradients are those of the magnetic state, whose order, uneven filling of the orbitals or slight distortion can give a site a gradient or an asymmetry that the structure's symmetry forbids. Where it makes a site's atoms differ, the largest is given. An NQR line leaves out the hyperfine field of that order, which would split it.", "The remaining notes are on the crystal's structure and ground state.", "r²SCAN puts the magnetic metals Cr, Fe and Co too low in energy beside many of their compounds, so one that has been made can seem unstable, most of all where that element is among its competing phases.", "A non-collinear magnetic order, of which none was calculated, may be lower.", "r²SCAN can give a metal moments that are too large, or that the real one lacks, and can choose the wrong order."], "caution": "Some of these results are doubtful; see the notes after them.", "values": {"sites": {"Sc": {"Vzz_1e21_V_per_m2": 0.14, "asymmetry": 0.33, "isotope": "45Sc", "quadrupole_coupling_size_MHz": 0.757, "highest_NQR_line_MHz": 0.16}, "Co": {"Vzz_1e21_V_per_m2": 11.9, "asymmetry": 0.04, "isotope": "59Co", "quadrupole_coupling_size_MHz": 120, "highest_NQR_line_MHz": 25.8}, "As1": {"Vzz_1e21_V_per_m2": 12.1, "asymmetry": 0.01, "Vzz_axis": "along c (towards a neighbouring Co)", "isotope": "75As", "quadrupole_coupling_size_MHz": 91.0, "highest_NQR_line_MHz": 45.5}, "As2": {"Vzz_1e21_V_per_m2": -5.08, "asymmetry": 0.05, "Vzz_axis": "along c", "isotope": "75As", "quadrupole_coupling_size_MHz": 38.2, "highest_NQR_line_MHz": 19.1}}}, "structure": {"cell": {"a": 4.061, "c": 12.265}, "sites": [["Sc", "4f", "1/3", "2/3", 0.6177], ["Co", "2b", 0, 0, 0.25], ["As", "2a", 0, 0, 0], ["As", "2c", "1/3", "2/3", 0.25]], "relaxed_in": "r²SCAN", "starting_structure": "a calculated one from the Alexandria database"}, "ground_state": {"method": "r²SCAN", "program": "dft", "energy_above_hull_meV_per_atom": 145, "magnetic_order": "antiferromagnetic"}, "notes_on_the_results": {"notes": ["By Löwdin's projections, As1's p orbital along the axis of Vzz holds 1.31 electrons, and the two across it 1.43 each on average; As2's p orbital along the axis of Vzz holds 1.44 electrons, and the two across it 1.34 each on average. These counts move charge from anions to cations, so they compare only between sites with like neighbours, and to about 0.03 electron. In our tests an imbalance of under 0.2 electron followed the gradient poorly.", "At Sc and Co, a coarser mesh of k-points may change the gradient by up to a quarter, or by 0.04 × 10²¹ V/m² where it is small."]}, "run_times": {"this_property": ["r²SCAN single point with electric field gradients, 2 runs (20 atoms, spin-polarised): 1.9 min (270 k-points) and 2.9 min (560 k-points) on 16 vCPUs (Intel Xeon).", "r²SCAN single point (20 atoms, 270 k-points, spin-polarised): 89 s on 16 vCPUs (Intel Xeon).", "Together these used 1.7 vCPU-hours."]}}